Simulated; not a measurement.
{"material": "amorphous SiO₂/largely crystalline HfO₂ with an oxide layer of 75% In and 25% Ti", "family": "dipole layers between amorphous silica and largely crystalline hafnia", "design": {"dopant": "In", "codopant": "Ti", "share": 25}, "added_cations_1e14_per_cm2": {"In": 5.44, "Ti": 1.81}, "method": "Learned potentials made this structure. NEP89 quenched the two films, and PET-MAD relaxed them, and then, with every mass set to 25 u, melted the middle of the stack at 5000 K, held it at 3200 K for 4.5 ps, cooled it to 1400 K in 9 ps and then to 100 K, and relaxed it. r²SCAN at 500 eV (PAW, Γ point, dipole correction) then relaxed it for up to 12 steps, towards 0.12 eV/Å. Atoms tagged 0 stayed where the potentials put them, and those tagged 2 moved as one body. The undoped stacks' and crystalline oxides' values were calculated beforehand in the DFT code, with the same PAW files. A threshold shift is the vacuum step of a blank, which is the same stack with a layer of HfO₂, less this stack's.", "check_against_measurements": "This method missed its check: for six elements, differences between mean shifts were 0.32 V off, where 0.25 was allowed and predicting no change gives 0.44. That supports a large change's direction, and not its size. The other quantities are unchecked. No measured shift was compared for In. Measured with Ti alone, in other stacks: about +0.25 V for 1 nm of its oxide (Maeng et al., Applied Physics Letters 96, 082905, 2010).", "limits": "There is no silicon channel, gate metal or fixed charge, and the layer was put at the interface by hand. The potentials have no explicit long-range electrostatics. PET-MAD's energies favour large dipoles more than r²SCAN's do, so it probably exaggerates differences between layers. The slab's free faces can set its gap. The melt's height is fixed by an assumed volume for each oxide, which the added thickness mostly repeats.", "note": "This is one small glass. Its step scatters from glass to glass by 0.6 to 1.2 V, depending on the layer, so only the mean of many is a prediction. A state's shares are as the DFT code divides it among the atoms, and another division would give other shares.", "zero_of_the_shifts": "The blank only adds HfO₂ to HfO₂, which should shift nothing, yet its vacuum step lies 0.26 ± 0.05 V from that of the stack with no layer, for an unknown cause. So the zero of these shifts is unsure by about that much, and those from the blank were mostly more negative than the measured ones. This layer's mean shift is negative from the blank and positive from the stack with no layer, so the calculation doesn't show which way it moves a threshold.", "threshold_shift_of_all_cells_V": {"mean": -0.043, "standard_error": 0.065, "cells": 127, "mean_from_the_stack_with_no_layer": 0.22}, "r2SCAN": {"vacuum_step_hafnia_less_silica_eV": -0.848, "slab_gap_eV": 3.121, "highest_filled_state_shares": {"Si": 0.0, "O": 0.95, "Hf": 0.05, "In": 0.0, "Ti": 0.0}, "lowest_empty_state_shares": {"Si": 0.01, "O": 0.29, "Hf": 0.04, "In": 0.11, "Ti": 0.56}, "threshold_shift_V": -0.393, "largest_force_left_eV_per_angstrom": 0.12, "dopants": {"In": {"effective_coordination_number": 4.92, "oxygen_bond_angstrom": 2.132, "share_of_its_oxygens_on_Si": 0.44, "share_of_its_oxygens_on_Hf": 0.63}, "Ti": {"effective_coordination_number": 4.33, "oxygen_bond_angstrom": 1.876, "share_of_its_oxygens_on_Si": 0.14, "share_of_its_oxygens_on_Hf": 0.43}}, "Si_O_Si_bridges": 40, "oxygens_on_one_Si": 16, "O_O_bonds": 0}, "structure_from_the_learned_potentials": {"cell_angstrom": [10.5, 10.5, 29.0], "elements": "Si Si O O O O Si Si O Si Si Si O O Si O O O O O Si Si Si O Si Si O O Si Si O Si O O O O O Si Si O O O O O O O O O O O Si O Si O O O Si O O O Si O O O O O O O O Si Si O O O O O Hf Hf Hf O O O Hf O O O O O Hf O Hf O Hf O O O O Hf O O Hf O Hf Hf Hf O O Hf Hf O Hf O O O O O Hf O O O O O Hf Hf Hf O Hf O Hf O O O O O O Hf O O O O O Hf O Hf In O O In In O O O O In O Ti In O O O O O O Ti In", "tags": "111011101000100000101010100111110001000011100110010010100101111001100101112111111212122221212121122212221112112222121112212121122211112222221121111111111111111111111", "positions_angstrom": [[2.927, 9.984, 12.783], [8.008, 1.127, 9.24], [2.071, 5.75, 9.622], [2.651, 1.291, 7.252], [1.555, 9.332, 13.468], [9.322, 0.384, 13.454], [4.0, 7.436, 12.133], [8.625, 1.405, 6.142], [9.847, 8.221, 11.779], [2.862, 2.906, 7.182], [1.826, 6.92, 8.535], [10.411, 3.842, 6.093], [7.74, 6.875, 12.511], [6.499, 3.457, 7.416], [7.624, 4.631, 7.46], [4.256, 3.054, 6.261], [7.015, 5.874, 6.636], [8.949, 10.359, 5.72], [7.583, 9.584, 12.303], [7.37, 8.236, 5.594], [8.376, 0.601, 12.147], [3.783, 0.12, 7.289], [2.485, 4.218, 10.004], [3.461, 9.398, 6.258], [8.269, 8.169, 11.667], [7.291, 8.768, 8.8], [8.755, 1.414, 7.786], [10.337, 5.177, 12.534], [10.429, 3.813, 11.66], [7.609, 3.901, 10.241], [7.384, 1.801, 12.588], [1.817, 5.613, 18.522], [2.096, 7.242, 5.389], [6.136, 8.044, 7.91], [7.091, 1.838, 5.656], [9.793, 3.471, 15.191], [9.135, 4.276, 7.005], [0.604, 6.722, 5.876], [6.324, 7.329, 6.447], [3.176, 3.6, 8.641], [4.089, 8.837, 13.024], [3.232, 0.937, 13.398], [7.156, 2.43, 9.709], [7.843, 4.937, 9.024], [9.776, 2.42, 5.511], [7.605, 8.032, 10.194], [1.723, 8.328, 9.361], [1.421, 3.504, 6.676], [3.222, 7.095, 7.712], [7.226, 4.72, 13.664], [3.409, 7.758, 6.234], [8.639, 8.682, 7.841], [6.624, 5.67, 12.467], [4.869, 7.239, 5.725], [4.1, 7.974, 10.573], [10.0, 7.893, 5.611], [8.78, 8.806, 6.193], [2.658, 10.062, 11.166], [7.026, 10.352, 9.048], [6.557, 4.661, 11.205], [0.563, 2.814, 14.346], [3.733, 7.558, 18.156], [1.038, 3.615, 10.499], [5.224, 0.85, 7.065], [3.758, 9.966, 8.75], [8.973, 3.081, 18.463], [8.998, 3.622, 10.982], [0.204, 5.249, 5.256], [0.657, 6.54, 7.494], [3.074, 9.086, 9.927], [5.748, 2.313, 6.544], [8.897, 0.731, 10.601], [8.414, 0.464, 16.42], [6.158, 2.494, 20.075], [7.916, 2.487, 23.739], [0.163, 6.596, 14.768], [7.598, 6.166, 18.154], [5.085, 4.129, 19.614], [5.002, 7.956, 19.698], [6.968, 3.18, 15.786], [0.945, 2.538, 20.075], [2.666, 5.991, 23.732], [10.144, 7.501, 16.544], [10.358, 2.49, 23.682], [8.696, 0.246, 19.046], [7.918, 5.985, 23.734], [2.659, 9.49, 23.736], [10.312, 7.742, 21.725], [9.062, 7.739, 23.311], [4.945, 5.873, 15.781], [6.476, 9.486, 22.211], [1.297, 6.844, 17.619], [9.063, 0.736, 23.314], [1.155, 5.736, 20.011], [7.589, 4.233, 21.922], [3.145, 0.765, 17.936], [1.068, 9.646, 19.797], [3.81, 0.738, 23.312], [5.062, 0.737, 21.727], [7.591, 0.734, 21.925], [2.388, 2.669, 18.184], [5.062, 7.736, 21.725], [3.81, 7.74, 23.308], [3.812, 4.239, 23.313], [10.464, 0.714, 19.613], [6.354, 9.506, 19.982], [8.73, 8.033, 17.915], [1.226, 5.992, 22.205], [4.872, 7.77, 16.449], [5.938, 6.004, 20.055], [6.476, 5.986, 22.21], [7.59, 7.738, 21.924], [5.062, 4.237, 21.728], [10.313, 0.738, 21.726], [0.777, 9.242, 16.558], [10.359, 5.991, 23.679], [9.406, 2.14, 16.818], [5.817, 0.452, 17.851], [3.682, 2.537, 19.688], [2.34, 7.742, 21.917], [2.341, 0.741, 21.92], [3.267, 4.843, 18.607], [6.475, 2.484, 22.212], [0.238, 10.025, 14.765], [1.223, 9.491, 22.206], [3.637, 9.297, 16.109], [7.457, 9.682, 17.975], [10.354, 9.491, 23.681], [1.227, 2.49, 22.208], [2.665, 2.49, 23.737], [8.768, 5.659, 19.575], [4.96, 3.416, 14.15], [6.233, 7.734, 18.074], [6.126, 4.609, 17.866], [5.101, 9.486, 23.679], [9.063, 4.235, 23.309], [5.107, 2.486, 23.685], [5.108, 5.99, 23.685], [7.911, 9.487, 23.744], [2.341, 4.24, 21.922], [3.777, 9.554, 19.811], [10.11, 4.245, 19.639], [10.313, 4.236, 21.723], [4.81, 0.773, 19.58], [2.327, 9.23, 18.069], [0.579, 1.441, 15.228], [5.213, 6.44, 12.568], [9.059, 5.312, 14.45], [0.731, 7.118, 12.811], [5.974, 0.913, 14.673], [3.501, 3.936, 11.22], [0.178, 2.621, 12.767], [2.628, 6.679, 12.403], [4.51, 0.701, 16.189], [4.032, 2.909, 16.748], [6.554, 2.617, 14.092], [3.278, 2.999, 12.983], [9.243, 8.718, 15.017], [0.576, 1.521, 17.789], [6.467, 8.892, 15.986], [8.642, 5.9, 16.469], [1.949, 3.586, 14.42], [0.941, 4.276, 17.976], [5.334, 4.136, 16.191], [7.54, 9.944, 14.637]]}, "structure_after_r2SCAN": {"cell_angstrom": [10.5, 10.5, 29.0], "elements": "Si Si O O O O Si Si O Si Si Si O O Si O O O O O Si Si Si O Si Si O O Si Si O Si O O O O O Si Si O O O O O O O O O O O Si O Si O O O Si O O O Si O O O O O O O O Si Si O O O O O Hf Hf Hf O O O Hf O O O O O Hf O Hf O Hf O O O O Hf O O Hf O Hf Hf Hf O O Hf Hf O Hf O O O O O Hf O O O O O Hf Hf Hf O Hf O Hf O O O O O O Hf O O O O O Hf O Hf In O O In In O O O O In O Ti In O O O O O O Ti In", "tags": "111011101000100000101010100111110001000011100110010010100101111001100101112111111212122221212121122212221112112222121112212121122211112222221121111111111111111111111", "positions_angstrom": [[2.938, 9.99, 12.771], [7.998, 1.135, 9.211], [2.077, 5.767, 9.627], [2.651, 1.291, 7.252], [1.56, 9.323, 13.398], [9.372, 0.435, 13.296], [4.024, 7.461, 12.104], [8.625, 1.405, 6.142], [9.876, 8.24, 11.67], [2.862, 2.906, 7.182], [1.826, 6.92, 8.535], [10.411, 3.842, 6.093], [7.792, 6.866, 12.462], [6.499, 3.457, 7.416], [7.624, 4.631, 7.46], [4.256, 3.054, 6.261], [7.015, 5.874, 6.636], [8.949, 10.359, 5.72], [7.612, 9.596, 12.193], [7.37, 8.236, 5.594], [8.403, 0.619, 12.03], [3.783, 0.12, 7.289], [2.435, 4.215, 9.965], [3.461, 9.398, 6.258], [8.301, 8.164, 11.604], [7.291, 8.768, 8.8], [8.755, 1.414, 7.786], [10.369, 5.22, 12.375], [10.43, 3.838, 11.542], [7.582, 3.889, 10.224], [7.39, 1.8, 12.451], [1.811, 5.674, 18.272], [2.096, 7.242, 5.389], [6.136, 8.044, 7.91], [7.091, 1.838, 5.656], [9.735, 3.507, 15.01], [9.135, 4.276, 7.005], [0.604, 6.722, 5.876], [6.324, 7.329, 6.447], [3.176, 3.6, 8.641], [4.115, 8.86, 12.996], [3.218, 0.93, 13.445], [7.126, 2.424, 9.679], [7.843, 4.937, 9.024], [9.776, 2.42, 5.511], [7.595, 7.988, 10.162], [1.721, 8.337, 9.356], [1.421, 3.504, 6.676], [3.222, 7.095, 7.712], [7.215, 4.734, 13.598], [3.409, 7.758, 6.234], [8.639, 8.682, 7.841], [6.634, 5.687, 12.409], [4.869, 7.239, 5.725], [4.098, 7.99, 10.549], [10.0, 7.893, 5.611], [8.78, 8.806, 6.193], [2.682, 10.095, 11.156], [7.026, 10.352, 9.048], [6.517, 4.668, 11.158], [0.555, 2.867, 14.252], [3.66, 7.584, 17.958], [0.945, 3.624, 10.302], [5.224, 0.85, 7.065], [3.758, 9.966, 8.75], [8.952, 3.091, 18.325], [8.952, 3.601, 10.994], [0.204, 5.249, 5.256], [0.657, 6.54, 7.494], [3.068, 9.1, 9.922], [5.748, 2.313, 6.544], [8.952, 0.75, 10.505], [8.371, 0.486, 16.199], [6.155, 2.555, 19.816], [7.927, 2.559, 23.489], [0.176, 6.619, 14.64], [7.541, 6.241, 17.984], [5.078, 4.178, 19.375], [4.957, 8.018, 19.468], [6.977, 3.132, 15.658], [0.973, 2.602, 19.824], [2.677, 6.064, 23.483], [10.081, 7.552, 16.38], [10.369, 2.562, 23.432], [8.654, 0.288, 18.808], [7.929, 6.058, 23.484], [2.67, 9.563, 23.486], [10.323, 7.815, 21.475], [9.074, 7.811, 23.062], [4.885, 5.896, 15.58], [6.487, 9.559, 21.962], [1.248, 6.9, 17.393], [9.074, 0.808, 23.064], [1.173, 5.801, 19.769], [7.6, 4.306, 21.672], [3.082, 0.849, 17.733], [1.034, 9.727, 19.575], [3.821, 0.81, 23.062], [5.073, 0.809, 21.477], [7.602, 0.807, 21.676], [2.327, 2.728, 18.004], [5.074, 7.808, 21.475], [3.821, 7.812, 23.059], [3.823, 4.311, 23.064], [10.413, 0.778, 19.374], [6.334, 9.563, 19.734], [8.651, 8.079, 17.734], [1.237, 6.064, 21.956], [4.796, 7.797, 16.225], [5.969, 6.07, 19.803], [6.487, 6.058, 21.961], [7.601, 7.81, 21.674], [5.073, 4.31, 21.479], [10.324, 0.81, 21.476], [0.695, 9.304, 16.428], [10.37, 6.063, 23.429], [9.301, 2.189, 16.635], [5.755, 0.494, 17.593], [3.677, 2.604, 19.477], [2.351, 7.815, 21.668], [2.352, 0.814, 21.67], [3.248, 4.878, 18.363], [6.486, 2.556, 21.962], [0.208, 10.07, 14.631], [1.234, 9.564, 21.957], [3.574, 9.349, 15.937], [7.39, 9.728, 17.766], [10.365, 9.564, 23.431], [1.238, 2.563, 21.959], [2.676, 2.563, 23.488], [8.776, 5.732, 19.348], [4.98, 3.445, 14.004], [6.148, 7.792, 17.837], [6.125, 4.658, 17.646], [5.112, 9.559, 23.429], [9.074, 4.308, 23.059], [5.118, 2.559, 23.436], [5.12, 6.063, 23.435], [7.922, 9.56, 23.494], [2.352, 4.312, 21.672], [3.756, 9.632, 19.577], [10.1, 4.318, 19.406], [10.324, 4.309, 21.474], [4.781, 0.847, 19.338], [2.291, 9.298, 17.87], [0.546, 1.478, 15.085], [5.263, 6.507, 12.519], [9.059, 5.378, 14.296], [0.767, 7.148, 12.705], [5.944, 0.92, 14.477], [3.381, 3.908, 11.219], [0.299, 2.675, 12.644], [2.677, 6.683, 12.417], [4.418, 0.768, 15.941], [4.04, 2.958, 16.55], [6.565, 2.606, 13.963], [3.23, 3.0, 12.989], [9.218, 8.736, 14.827], [0.505, 1.586, 17.576], [6.405, 8.874, 15.745], [8.598, 5.946, 16.301], [1.932, 3.643, 14.427], [0.908, 4.348, 17.734], [5.323, 4.169, 15.993], [7.506, 9.953, 14.461]]}, "run_times": ["melt and quench of 2 cells with the learned potential PET-MAD, 64 runs (165 atoms): 2,012 to 5,506 s each on 4 vCPUs (AMD EPYC, Intel Xeon).", "r²SCAN relaxation, 127 runs (165 atoms): 102 to 1,129 s each on 16 vCPUs (AMD EPYC, Intel Xeon).", "HSE06 single point, 4 runs (165 atoms): 474 to 1,427 s each on 16 vCPUs (AMD EPYC, Intel Xeon)."]}